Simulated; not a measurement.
{"formula": "CrFe2Ru", "space_group": "P4/mmm", "property": "plasma frequency and Fermi velocity", "method": {"name": "r²SCAN", "program": "The DFT code and BoltzTraP2 26.3.1", "known_error": "In our tests on 28 metals, its plasma frequencies missed the measured ones by 13% in the median and were mostly too high, most of all in the magnets Fe and FeSn, at 1.7 and 2.6 times the measured."}, "notes": ["BoltzTraP2 interpolated the bands from 360 irreducible k-points. The sums over the Fermi surface are at 300 K, without spin–orbit coupling. The plasma frequency is Drude's, unscreened. All electrons are taken to have one mean free path λ, which isn't calculated. Correlations that make electrons heavier are left out.", "These are the figures of the magnetic order that is given, and can change much with that order.", "The remaining notes are on the crystal's structure and ground state.", "r²SCAN puts the magnetic metals Cr, Fe and Co too low in energy beside many of their compounds, so one that has been made can seem unstable, most of all where that element is among its competing phases.", "r²SCAN can give a metal moments that are too large, or that the real one lacks, and can choose the wrong order."], "caution": "The crystal's structure or ground state is in some doubt; see the notes after the results.", "values": {"plasma_frequency_eV": 5.2, "rms_fermi_velocity_1e5_m_per_s": 3.72, "resistivity_times_mean_free_path_1e-16_ohm_m2": 7.43, "lowest_plasma_frequency_eV": 5.18, "highest_plasma_frequency_eV": 5.24, "resistivity_times_mean_free_path_along_best_axis_1e-16_ohm_m2": 7.05, "resistivity_times_mean_free_path_along_worst_axis_1e-16_ohm_m2": 8.33, "spin_polarisation_of_current_percent": -31}, "structure": {"cell": {"a": 3.726, "c": 3.684}, "sites": [["Cr", "1a", 0, 0, 0], ["Fe", "2e", 0, 0.5, 0.5], ["Ru", "1c", 0.5, 0.5, 0]], "relaxed_in": "r²SCAN", "starting_structure": "a calculated one from the Alexandria database"}, "ground_state": {"method": "r²SCAN", "program": "dft", "energy_above_hull_meV_per_atom": 99, "magnetic_order": "ferrimagnetic"}, "notes_on_the_results": {"notes": ["The plasma frequency is 5.18 eV in the ab plane and 5.24 along c, with a root mean square of 5.20.", "The resistivity times λ is 7.05 × 10⁻¹⁶ Ω m² in the ab plane and 8.33 along c, with a harmonic mean of 7.43.", "The mean plasma frequency is 3.06 eV for the majority spin and 4.20 eV for the minority spin, which add in squares. In these sums the two spins have 0.21 and 0.74 states per eV and atom, with root-mean-square velocities of 4.65 and 3.41 × 10⁵ m/s. With one relaxation time, the current's spin polarisation is 31%, in favour of the minority spin.", "The remaining notes are on the crystal's structure and ground state.", "The ground state leaves out spin–orbit coupling, which is strong on Ru, and can change or remove the moments, and with them the order and any gap."]}, "run_times": {"this_property": ["r²SCAN single point with band energies (4 atoms, 3,888 k-points, bands at 144 k-points, spin-polarised): 18 s on 4 vCPUs (AMD EPYC).", "r²SCAN single point with band energies, 2 runs (4 atoms, 3,888 k-points, spin-polarised): 9 s (bands at 320 k-points) and 11 s (bands at 360 k-points) on 16 vCPUs (AMD EPYC).", "BoltzTraP2, band interpolation and Boltzmann transport, 2 runs (4 atoms, 12 bands): 12 s (144 irreducible k-points) and 12 s (360 irreducible k-points) on 4 vCPUs (AMD EPYC).", "Together these used 8.1 vCPU-minutes."]}}